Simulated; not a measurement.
{"material": "Pt on α-Ga₂O₃(0001)", "family": "contacts to zinc oxide and gallium oxide", "design": {"semiconductor": "alpha-Ga2O3", "face": "(0001)", "contact": "Pt"}, "name": "Pt on α-Ga₂O₃(0001)", "semiconductor": "alpha-Ga2O3", "semiconductor_face": "(0001)", "contact": "Pt", "contact_structure": "fcc", "contact_space_group": "Fm-3m", "spin": "none, so any magnetic order is left out", "terminating_element": null, "segregated_element": null, "method": "Periodic cells of alternating semiconductor and contact, each with two interfaces and its own orientation of the contact, which takes the strain. The learned potential PET-MAD chose each cell's endings and arrangement. Our DFT code then relaxed all but the semiconductor's middle in r²SCAN (PAW, 480 eV). A barrier joins r²SCAN's Fermi level to the bulk's HSE06 band edges through the electrostatic potential in that middle, with spin–orbit coupling in the valence edge. It and the interface energy are means of the cell's two interfaces. The interface energy is against the bulk semiconductor and the strained contact, whose strain energy is the learned potential's, at the chemical potentials given, and against the pure element for any added atoms. A relaxation has settled once its forces are under 0.12 eV/Å and the next step promises under 0.03 eV, or once they are under 0.35 eV/Å and two steps have gained under 0.03 eV.", "check_against_measurements": {"summary": "This method failed its comparison with measurements on such contacts. Against published electron barriers of 28 contacts on ZnO and β-Ga₂O₃, it was 0.57 eV off (root mean square), and 0.28 eV too low on average. The difference between two contacts was 0.75 eV off, which is worse than the 0.25 eV of predicting none, as it makes barriers vary with the metal far more than measured ones do. Compounds and interface energies are unchecked. That comparison came before the search was made to favour stoichiometric faces, and a rerun of most of its cases was still worse than predicting none. The calculated gaps of ZnO and β-Ga₂O₃ are only 2.50 and 4.19 eV, against a measured 3.35 (as quoted in Allen's thesis, University of Canterbury, 2008) and 4.88 (as quoted by Mock et al., Physical Review B 96, 245205, 2017), so hole barriers are probably too low. So these values are this method's, and aren't known to be a real contact's.", "properties": {}}, "notes": ["with one cell, the barrier is that of the arrangement found, and another search could give a different one", "every interface is clean and at 0 K; the search lets the outer 3 to 4 Å of each crystal mix, which for a reactive metal can take up most or all of the contact, as that may be only 11 Å thick", "the search is short and can miss the lowest arrangement, and the barriers have no image lowering or band bending", "the k-mesh is shifted to leave out the zone's centre, so states at a band's very edge aren't sampled; a negative barrier means that the Fermi level lies in the band, and its size is rough", "VASP supplied the band edges' small steps from the k-mesh to the true extrema, and the spin–orbit shift"], "electron_barrier_eV": 0.88, "hole_barrier_eV": 3.74, "hse06_band_gap_eV": 4.62, "interface_energy_J_per_m2": 1.71, "values_are": "means over the cells", "cells_without_a_result": 0, "barrier_standard_error_eV": 0.27, "barrier_standard_error_is": "from the 0.27 eV by which such a contact's cells usually scatter", "chemical_potentials_against_the_elements_eV": {"Ga": -2.59, "O": -1.72, "Pt": 0.0}, "cells": [{"contact_face": "(111)", "contact_strains_percent": [3.3, 3.3], "area_angstrom2": 43.0, "formula": "Ga44O60Pt42", "electron_barrier_eV": 0.88, "hole_barrier_eV": 3.74, "interface_energy_J_per_m2": 1.71, "k_mesh": [6, 4, 1], "largest_force_eV_per_angstrom": 0.052, "relaxation_settled": true, "thickest_mixed_layer_angstrom": 0.0, "contact_atoms": 42, "contact_atoms_over_3.6_angstrom_from_the_semiconductors": 30, "structure_from_the_learned_potential": {"lattice_angstrom": [[4.984, 0.0, 0.0], [0.0, 8.633, 0.0], [-1.659, -2.888, 39.791]], "species": ["Pt", "Pt", "Pt", "Pt", "Pt", "Pt", "Pt", "Pt", "Pt", "Pt", "Pt", "Pt", "Ga", "Ga", "Ga", "Ga", "O", "O", "O", "O", "O", "O", "Ga", "Ga", "Ga", "Ga", "O", "O", "O", "O", "O", "O", "Ga", "Ga", "Ga", "Ga", "O", "O", "O", "O", "O", "O", "Ga", "Ga", "Ga", "Ga", "O", "O", "O", "O", "O", "O", "Ga", "Ga", "Ga", "Ga", "O", "O", "O", "O", "O", "O", "Ga", "Ga", "Ga", "Ga", "O", "O", "O", "O", "O", "O", "Ga", "Ga", "Ga", "Ga", "O", "O", "O", "O", "O", "O", "Ga", "Ga", "Ga", "Ga", "O", "O", "O", "O", "O", "O", "Ga", "Ga", "Ga", "Ga", "O", "O", "O", "O", "O", "O", "Ga", "Ga", "Ga", "Ga", "O", "O", "O", "O", "O", "O", "Ga", "Ga", "Ga", "Ga", "Pt", "Pt", "Pt", "Pt", "Pt", "Pt", "Pt", "Pt", "Pt", "Pt", "Pt", "Pt", "Pt", "Pt", "Pt", "Pt", "Pt", "Pt", "Pt", "Pt", "Pt", "Pt", "Pt", "Pt", "Pt", "Pt", "Pt", "Pt", "Pt", "Pt"], "cartesian_positions_angstrom": [[1.652, 5.74, -14.39], [4.144, 1.423, -14.39], [4.15, 4.337, -14.391], [1.657, 0.02, -14.391], [1.686, 2.876, -14.391], [4.178, 7.192, -14.391], [3.362, 2.914, -12.1], [0.87, 7.23, -12.1], [3.28, 5.767, -12.103], [0.849, 4.27, -12.101], [0.788, 1.451, -12.103], [3.341, 8.586, -12.101], [2.493, 1.439, -10.272], [0.001, 5.755, -10.272], [0.0, 2.876, -9.955], [2.493, 7.193, -9.955], [4.029, 1.451, -9.007], [4.208, 7.076, -9.006], [1.716, 2.759, -9.006], [1.537, 5.768, -9.007], [1.738, 0.105, -9.005], [4.23, 4.421, -9.006], [2.493, 4.315, -8.162], [0.0, 8.632, -8.162], [2.492, 1.438, -7.501], [4.984, 5.754, -7.501], [0.984, 4.309, -6.753], [3.476, 8.626, -6.752], [0.749, 1.31, -6.752], [3.241, 5.626, -6.752], [0.761, 7.328, -6.754], [3.253, 3.012, -6.754], [0.0, 2.878, -5.899], [2.492, 7.194, -5.899], [4.985, -0.0, -5.3], [2.492, 4.316, -5.3], [1.74, 8.507, -4.507], [4.223, 1.569, -4.506], [1.515, 2.872, -4.507], [4.232, 4.191, -4.506], [1.731, 5.886, -4.506], [4.007, 7.189, -4.506], [2.492, 1.439, -3.657], [0.0, 5.755, -3.657], [0.0, 2.878, -3.064], [2.492, 7.194, -3.064], [0.757, 4.445, -2.24], [3.249, 2.75, -2.24], [0.979, 1.439, -2.24], [3.249, 0.128, -2.24], [0.757, 7.066, -2.24], [3.471, 5.755, -2.24], [2.492, 4.316, -1.417], [0.0, 0.0, -1.417], [2.492, 1.439, -0.823], [0.0, 5.755, -0.823], [4.228, 1.311, 0.0], [1.736, 3.006, 0.0], [4.005, 4.316, 0.0], [1.736, 5.627, 0.0], [4.228, 7.322, 0.0], [1.513, 8.633, 0.0], [0.0, 2.878, 0.823], [2.492, 7.194, 0.823], [2.492, 4.316, 1.417], [4.984, 8.633, 1.417], [3.249, 5.884, 2.24], [0.757, 4.188, 2.24], [3.471, 2.878, 2.24], [0.757, 1.567, 2.24], [3.249, 8.505, 2.24], [0.979, 7.194, 2.24], [0.0, 5.755, 3.064], [2.492, 1.439, 3.064], [0.0, 2.878, 3.657], [2.492, 7.194, 3.657], [1.732, 2.748, 4.502], [4.23, 4.443, 4.502], [1.515, 5.759, 4.502], [4.224, 7.064, 4.502], [1.739, 0.127, 4.502], [4.007, 1.442, 4.502], [2.492, 4.316, 5.299], [4.984, 8.633, 5.299], [-0.0, 5.756, 5.894], [2.493, 1.439, 5.894], [0.752, 7.319, 6.751], [3.245, 3.003, 6.75], [3.472, 0.005, 6.75], [0.979, 4.323, 6.75], [3.254, 5.626, 6.751], [0.763, 1.309, 6.751], [0.001, 2.879, 7.538], [2.492, 7.195, 7.539], [4.985, 8.635, 8.136], [2.493, 4.318, 8.136], [4.225, 4.18, 8.996], [1.732, 8.497, 8.996], [1.511, 2.886, 8.996], [4.237, 1.57, 8.996], [4.003, 7.202, 8.995], [1.744, 5.886, 8.996], [2.492, 1.439, 9.737], [4.984, 5.756, 9.736], [0.002, 2.878, 10.399], [2.494, 7.195, 10.399], [3.455, 5.744, 11.247], [0.963, 1.427, 11.247], [0.779, 4.434, 11.248], [3.271, 0.116, 11.249], [0.76, 7.09, 11.25], [3.252, 2.773, 11.251], [2.494, 4.317, 12.186], [0.002, 8.633, 12.186], [0.002, 5.755, 12.51], [2.494, 1.438, 12.51], [1.652, 2.923, 14.343], [1.63, 8.597, 14.343], [4.122, 4.28, 14.343], [4.144, 7.24, 14.343], [1.711, 5.74, 14.344], [4.203, 1.424, 14.344], [0.812, 4.316, 16.63], [3.304, 8.632, 16.63], [0.846, 1.453, 16.63], [3.334, 2.855, 16.63], [3.338, 5.769, 16.629], [0.842, 7.172, 16.63], [2.493, 4.31, 18.825], [0.001, 2.871, 18.825], [2.493, 7.187, 18.825], [0.0, 5.749, 18.846], [2.493, 1.432, 18.846], [0.001, 8.626, 18.825], [1.669, 5.745, 21.016], [4.154, 4.308, 21.016], [1.662, 8.625, 21.016], [4.148, 7.187, 21.016], [1.655, 2.871, 21.016], [4.161, 1.429, 21.016], [0.834, 7.185, 23.185], [3.326, 5.746, 23.207], [0.833, 1.43, 23.207], [3.325, 8.624, 23.206], [0.833, 4.308, 23.206], [3.326, 2.869, 23.185]]}, "structure_relaxed_in_r2scan": {"lattice_angstrom": [[4.984, 0.0, 0.0], [0.0, 8.633, 0.0], [-1.671, -2.886, 39.721]], "species": ["Pt", "Pt", "Pt", "Pt", "Pt", "Pt", "Pt", "Pt", "Pt", "Pt", "Pt", "Pt", "Ga", "Ga", "Ga", "Ga", "O", "O", "O", "O", "O", "O", "Ga", "Ga", "Ga", "Ga", "O", "O", "O", "O", "O", "O", "Ga", "Ga", "Ga", "Ga", "O", "O", "O", "O", "O", "O", "Ga", "Ga", "Ga", "Ga", "O", "O", "O", "O", "O", "O", "Ga", "Ga", "Ga", "Ga", "O", "O", "O", "O", "O", "O", "Ga", "Ga", "Ga", "Ga", "O", "O", "O", "O", "O", "O", "Ga", "Ga", "Ga", "Ga", "O", "O", "O", "O", "O", "O", "Ga", "Ga", "Ga", "Ga", "O", "O", "O", "O", "O", "O", "Ga", "Ga", "Ga", "Ga", "O", "O", "O", "O", "O", "O", "Ga", "Ga", "Ga", "Ga", "O", "O", "O", "O", "O", "O", "Ga", "Ga", "Ga", "Ga", "Pt", "Pt", "Pt", "Pt", "Pt", "Pt", "Pt", "Pt", "Pt", "Pt", "Pt", "Pt", "Pt", "Pt", "Pt", "Pt", "Pt", "Pt", "Pt", "Pt", "Pt", "Pt", "Pt", "Pt", "Pt", "Pt", "Pt", "Pt", "Pt", "Pt"], "cartesian_positions_angstrom": [[1.651, 5.738, -14.355], [4.143, 1.422, -14.355], [4.139, 4.335, -14.361], [1.647, 0.018, -14.361], [1.682, 2.879, -14.356], [4.174, 7.195, -14.356], [3.359, 2.904, -12.076], [0.867, 7.221, -12.076], [3.289, 5.769, -12.076], [0.836, 4.274, -12.076], [0.796, 1.452, -12.076], [3.328, 8.591, -12.076], [2.492, 1.439, -10.256], [-0.0, 5.756, -10.256], [0.0, 2.876, -9.971], [2.493, 7.193, -9.971], [4.024, 1.461, -8.964], [4.2, 7.069, -8.963], [1.708, 2.752, -8.963], [1.532, 5.778, -8.964], [1.75, 0.101, -8.962], [4.241, 4.418, -8.962], [2.494, 4.316, -8.168], [0.002, 8.633, -8.168], [2.493, 1.438, -7.502], [4.985, 5.755, -7.502], [0.984, 4.315, -6.721], [3.476, 8.631, -6.722], [0.754, 1.307, -6.721], [3.246, 5.624, -6.721], [0.756, 7.326, -6.722], [3.249, 3.01, -6.722], [0.001, 2.877, -5.903], [2.493, 7.194, -5.903], [4.984, 0.0, -5.306], [2.493, 4.316, -5.306], [1.736, 8.506, -4.483], [4.226, 1.567, -4.483], [1.514, 2.876, -4.483], [4.229, 4.189, -4.483], [1.734, 5.884, -4.483], [4.006, 7.193, -4.483], [2.492, 1.439, -3.657], [0.0, 5.755, -3.657], [0.0, 2.878, -3.064], [2.492, 7.194, -3.064], [0.757, 4.445, -2.24], [3.249, 2.75, -2.24], [0.979, 1.439, -2.24], [3.249, 0.128, -2.24], [0.757, 7.066, -2.24], [3.471, 5.755, -2.24], [2.492, 4.316, -1.417], [0.0, 0.0, -1.417], [2.492, 1.439, -0.823], [0.0, 5.755, -0.823], [4.228, 1.311, 0.0], [1.736, 3.006, 0.0], [4.005, 4.316, 0.0], [1.736, 5.627, 0.0], [4.228, 7.322, 0.0], [1.513, 8.633, 0.0], [0.0, 2.878, 0.823], [2.492, 7.194, 0.823], [2.492, 4.316, 1.417], [4.984, 8.633, 1.417], [3.249, 5.884, 2.24], [0.757, 4.188, 2.24], [3.471, 2.878, 2.24], [0.757, 1.567, 2.24], [3.249, 8.505, 2.24], [0.979, 7.194, 2.24], [0.0, 5.755, 3.064], [2.492, 1.439, 3.064], [0.0, 2.878, 3.657], [2.492, 7.194, 3.657], [1.735, 2.751, 4.483], [4.228, 4.444, 4.483], [1.515, 5.755, 4.483], [4.228, 7.067, 4.483], [1.735, 0.128, 4.483], [4.007, 1.439, 4.483], [2.492, 4.317, 5.309], [4.984, 8.633, 5.309], [0.0, 5.756, 5.898], [2.492, 1.439, 5.898], [0.757, 7.321, 6.727], [3.248, 3.004, 6.727], [3.47, 0.003, 6.728], [0.978, 4.318, 6.727], [3.252, 5.627, 6.728], [0.759, 1.311, 6.728], [0.0, 2.878, 7.55], [2.493, 7.194, 7.55], [4.985, 8.633, 8.148], [2.493, 4.317, 8.148], [4.229, 4.185, 8.967], [1.738, 8.501, 8.967], [1.51, 2.879, 8.968], [4.232, 1.569, 8.968], [4.003, 7.196, 8.968], [1.74, 5.886, 8.968], [2.493, 1.439, 9.748], [4.985, 5.756, 9.749], [0.001, 2.878, 10.415], [2.493, 7.194, 10.415], [3.456, 5.733, 11.211], [0.964, 1.416, 11.211], [0.787, 4.441, 11.211], [3.279, 0.124, 11.211], [0.747, 7.093, 11.211], [3.239, 2.776, 11.211], [2.495, 4.317, 12.219], [0.002, 8.634, 12.219], [0.004, 5.754, 12.505], [2.496, 1.437, 12.505], [1.663, 2.918, 14.327], [1.632, 8.605, 14.327], [4.124, 4.288, 14.327], [4.155, 7.234, 14.327], [1.702, 5.739, 14.325], [4.194, 1.423, 14.325], [0.817, 4.313, 16.607], [3.309, 8.629, 16.607], [0.848, 1.454, 16.605], [3.345, 2.856, 16.611], [3.34, 5.77, 16.605], [0.853, 7.173, 16.611], [2.504, 4.312, 18.796], [0.012, 2.871, 18.809], [2.504, 7.188, 18.809], [0.013, 5.749, 18.825], [2.506, 1.433, 18.825], [0.012, 8.629, 18.796], [1.666, 5.74, 20.989], [4.152, 4.31, 20.987], [1.66, 8.626, 20.987], [4.145, 7.195, 20.986], [1.653, 2.879, 20.986], [4.159, 1.424, 20.989], [0.814, 7.187, 23.148], [3.308, 5.748, 23.165], [0.815, 1.432, 23.165], [3.308, 8.624, 23.177], [0.816, 4.308, 23.177], [3.307, 2.87, 23.148]]}}], "notes_on_the_results": {"known_limit": "This design's search didn't favour stoichiometric faces.", "notes": ["the chemical potentials given are in the middle of the range that the two crystals allow; the search could add or remove atoms at those, as if from a reservoir, and the interface energy includes what that gained; had the two crystals been their only source, with pure elements left over, the same cells would give about 3.6 J/m², or less if those elements reacted in turn"]}, "run_times": ["structure search with the learned potential PET-MAD (146 atoms): 671 s on 16 vCPUs (AMD EPYC).", "r²SCAN relaxation in our DFT code (146 atoms): 281 s on 16 vCPUs (AMD EPYC).", "r²SCAN single point in our DFT code (146 atoms): 617 s on 16 vCPUs (AMD EPYC)."]}